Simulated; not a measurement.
{"formula": "Mg2IrZn6", "space_group": "P4_2/mnm", "property": "orbital make-up of the electronic states", "method": {"name": "r²SCAN, with Löwdin's projections of the states", "program": "our DFT code", "known_error": "In our tests on 61 crystals, our DFT code and VASP agreed within 0.05 eV on a centre and 1 point on a share nine times in ten, but another choice of orbitals often changes a share by 10 to 60% of itself, and typically moves a centre by 0.1 eV, or by 0.3 for an early metal's d and 0.7 for a metal's p."}, "notes": ["Our DFT code projects the states on free atoms' orbitals, made orthogonal by Löwdin's method, and our own script averages over energy, so counts and shares are approximate.", "A shell's centre is the mean energy of the middle 80% of its filled states, over all its element's atoms, and its marks are the means around their 10% and 90% points. Its count includes its share of the bonds, so a formally empty shell has one too.", "In our tests against measurement (in arXiv:1505.05245 and arXiv:2007.11150), r²SCAN put the d states of Zn and Cd 1.6 to 3.2 eV too high.", "Energies are from the Fermi level, and states are counted down to −12 eV, or −17 for Zn 3d. A shell may have gaps between its marks, so its centre is a mean and needn't be a level. Weight in a distant band can pull a mark far out, and the centre too.", "Densities of states are of both spins, and are converged to about 5%, except beside narrow peaks and in dips. Those at the Fermi level are averaged over about 0.1 eV, so beside a steep edge they take in its tail.", "These states are calculated without spin–orbit coupling, which would split Ir 5d."], "caution": "Some of these results are doubtful; see the notes after them.", "structure": {"cell": {"a": 8.264, "c": 3.878}, "sites": [["Mg", "4f", 0.3378, 0.3378, 0], ["Ir", "2a", 0, 0, 0], ["Zn", "4g", 0.3363, 0.6637, 0], ["Zn", "8i", 0.0045, 0.664, 0]], "relaxed_in": "r²SCAN", "starting_structure": "a calculated one from the Alexandria database"}, "values": {"filled_shells": {"Ir 5d": {"electrons_per_atom": 8.7, "centre_eV": -2.59, "lower_mark_eV": -4.6, "upper_mark_eV": -1.0}, "Zn 3d": {"electrons_per_atom": 10.0, "centre_eV": -7.8, "lower_mark_eV": -8.3, "upper_mark_eV": -7.3}}, "states_at_the_fermi_level_per_eV_per_atom": 0.25, "mean_states_per_eV_per_atom_in_ranges_from_the_fermi_level": {"−1.5 to 0 eV": 0.4, "−0.3 to 0 eV": 0.27, "0 to 0.3 eV": 0.27, "0 to 1.5 eV": 0.26}, "shares_at_the_fermi_level_percent": {"Ir 5d": 17, "Zn 3d": 2, "the rest": 81}, "states_at_the_fermi_level_per_eV_per_atom_of_its_element": {"Ir 5d": 0.39, "Zn 3d": 0.006}}, "ground_state": {"method": "r²SCAN", "program": "our DFT code", "energy_above_hull_meV_per_atom": 118, "magnetic_order": "none"}, "notes_on_the_results": {"notes": ["Within 1.5 eV of the Fermi level the density of states, per eV and atom and averaged over about 0.1 eV, is highest (0.62) at −1.40 eV. It stays above half of that from −1.63 to −0.28 eV, which reaches beyond those 1.5 eV. Within 1.5 eV of the Fermi level it is lowest (0.22) at +1.10 eV.", "The rest of the states lies in shells that aren't named, such as most elements' outer s, or in no orbital, as between the atoms. At the Fermi level it is so large that the named shells are a poor description. Most metals' empty p shells aren't projected on, so their neighbours' counts and shares take in part of that weight."]}, "run_times": {"this_property": ["Our DFT code, r²SCAN single point with density of states (18 atoms, 225 k-points, 1,088-point k-mesh for the density of states): 45 s on 16 vCPUs (Intel Xeon)."]}}